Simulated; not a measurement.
{"formula": "LiNiPa2S5", "space_group": "Cmc2_1", "property": "orbital make-up of the electronic states", "method": {"name": "r²SCAN, with Löwdin's projections of the states", "program": "our DFT code", "known_error": "In our tests on 61 crystals, our DFT code and VASP agreed within 0.05 eV on a centre and 1 point on a share nine times in ten, but another choice of orbitals often changes a share by 10 to 60% of itself, and typically moves a centre by 0.1 eV, or by 0.3 for an early metal's d and 0.7 for a metal's p."}, "notes": ["Our DFT code projects the states on free atoms' orbitals, made orthogonal by Löwdin's method, and our own script averages over energy, so counts and shares are approximate.", "A shell's centre is the mean energy of the middle 80% of its filled states, over all its element's atoms, and its marks are the means around their 10% and 90% points. Its count includes its share of the bonds, so a formally empty shell has one too.", "Energies are from the Fermi level, and states are counted down to −12 eV, or −17 for Pa 6d and S 3p. A shell may have gaps between its marks, so its centre is a mean and needn't be a level. Weight in a distant band can pull a mark far out, and the centre too.", "In reality the 5f states of Pa are much changed by spin–orbit coupling and by correlation, which are left out, so their figures are only a rough guide.", "Densities of states are of both spins, and are converged to about 5%, except beside narrow peaks and in dips. Those at the Fermi level are averaged over about 0.1 eV, so beside a steep edge they take in its tail.", "The rest of the states lies in shells that aren't named, such as most elements' outer s, or in no orbital, as between the atoms. Most metals' empty p shells aren't projected on, so their neighbours' counts and shares take in part of that weight.", "The d shell of Pa is wide enough to take in part of the neighbours' states, so its weight in the filled states and at the Fermi level can be too high.", "The remaining notes are on the crystal's structure and ground state.", "Few compounds of Pa have been made, so a missing competing phase is likelier than usual.", "A partly filled 5f shell has several states in r²SCAN, and a calculation can end in one that is up to 0.1 eV per atom above the lowest, with another gap and another ranking of the magnetic orders.", "r²SCAN puts the filled 5f levels of protactinium too high and the empty ones too low, which can close a gap, and then makes its magnetic order unreliable.", "r²SCAN can give a metal moments that are too large, or that the real one lacks, and can choose the wrong order."], "caution": "The crystal's structure or ground state is in some doubt; see the notes after the results.", "values": {"filled_shells": {"Ni 3d": {"electrons_per_atom": 8.8, "centre_eV": -1.77, "lower_mark_eV": -4.3, "upper_mark_eV": -0.5}, "Pa 6d": {"electrons_per_atom": 2.6, "centre_eV": null, "lower_mark_eV": null, "upper_mark_eV": -1.3}, "Pa 5f": {"electrons_per_atom": 1.7, "centre_eV": -1.56, "lower_mark_eV": -4.4, "upper_mark_eV": -0.1}, "S 3p": {"electrons_per_atom": 4.5, "centre_eV": -3.93, "lower_mark_eV": -5.8, "upper_mark_eV": -1.8}}, "states_at_the_fermi_level_per_eV_per_atom": 0.47, "mean_states_per_eV_per_atom_in_ranges_from_the_fermi_level": {"−1.5 to 0 eV": 0.73, "−0.3 to 0 eV": 0.7, "0 to 0.3 eV": 0.39, "0 to 1.5 eV": 1.49}, "shares_at_the_fermi_level_percent": {"Pa 5f": 55, "Ni 3d": 20, "S 3p": 15, "Pa 6d": 8, "the rest": 3}, "states_at_the_fermi_level_per_eV_per_atom_of_its_element": {"Ni 3d": 0.83, "Pa 6d": 0.17, "Pa 5f": 1.17, "S 3p": 0.13}}, "structure": {"cell": {"a": 3.729, "b": 15.636, "c": 11.361}, "sites": [["Li", "4a", 0, 0.1712, 0], ["Ni", "4a", 0, 0.4534, 0.3803], ["Pa", "4a", 0, 0.1202, 0.3146], ["Pa", "4a", 0, 0.1233, 0.6686], ["S", "4a", 0, 0.0085, 0.9739], ["S", "4a", 0, 0.3044, 0.6595], ["S", "4a", 0, 0.3153, 0.328], ["S", "4a", 0, 0.3325, 0.9911], ["S", "4a", 0, 0.4944, 0.7064]], "relaxed_in": "r²SCAN", "starting_structure": "a calculated one from the Alexandria database"}, "ground_state": {"method": "r²SCAN", "program": "our DFT code", "energy_above_hull_meV_per_atom": 42, "magnetic_order": "ferromagnetic"}, "notes_on_the_results": {"notes": ["Part of Pa 6d lies far down, among the s bands, which pull its lower mark down to −13.5 eV, and can pull its centre too, which comes out at −5.43 eV, so neither is given as a value.", "Within 1.5 eV of the Fermi level the density of states, per eV and atom and averaged over about 0.1 eV, is highest (2.58) at +1.30 eV. Within 1.5 eV of the Fermi level it is lowest (0.40) at +0.10 eV.", "The remaining notes are on the crystal's structure and ground state.", "The ground state's moments on protactinium are the spins alone, without the orbital moments that spin–orbit coupling brings. The real moments on protactinium, and their order, may be quite different, or they may vanish.", "In its magnetic order, a distortion shifts atoms by up to 0.03 Å, which is averaged out in the structure that is given.", "Spin–orbit coupling takes the ground state's density of states at the Fermi level from 0.47 to 0.61 per eV per atom."]}, "run_times": {"this_property": ["Our DFT code, r²SCAN single point with density of states (18 atoms, 300 k-points, 1,944-point k-mesh for the density of states, spin-polarised): 6.0 min on 16 vCPUs (AMD EPYC)."]}}